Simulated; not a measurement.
{"formula": "V2PdPt", "space_group": "Cmmm", "property": "optical response and colour of a metal", "method": {"name": "r²SCAN", "program": "dft", "known_error": "In our tests on 21 metals, its reflectance near 633 nm missed the measured one by 4 percentage points in the median, but by 19 to 28 in copper, TiN and AuAl₂, and in an earlier test by 38 in VN."}, "notes": ["The spectrum is that of independent particles, without local fields or spin–orbit coupling. The free electrons' damping isn't calculated, but taken as 0.1 eV. The transitions between bands are smeared by 0.1 eV, and their lifetimes, which would smooth peaks and dips, are left out.", "A reflectance is a flat surface's at normal incidence, and the colour is that of its mirror reflection in daylight. They and ε are means over polarisations. The film is free-standing and has that mean ε, and the sunlight is AM1.5G. The sphere is far smaller than the wavelength, and a value for a range is a mean over photon energy. The dip is the lowest clear local minimum from 390 to 750 nm, and its place is only rough.", "These are the figures of the magnetic order that is given, and can change much with that order. The plasma energy and colour can be far off if the moments are false.", "The lowest plasmon is taken as the first energy at which ε₁ rises through zero with an ε₂ under 2, or under 5 if that zero is sharp. The strongest peak of energy loss can lie far higher. Over 8 eV ε₁ often grazes zero, so the plasmon can be many eV wide, and another zero could have counted. Its energy hasn't been tested against measurement.", "The remaining notes are on the crystal's structure and ground state.", "r²SCAN can give a metal moments that are too large, or that the real one lacks, and can choose the wrong order."], "structure": {"cell": {"a": 5.425, "b": 7.725, "c": 2.713}, "sites": [["V", "4e", 0.25, 0.25, 0], ["Pd", "2c", 0.5, 0, 0.5], ["Pt", "2d", 0, 0, 0.5]], "relaxed_in": "r²SCAN", "starting_structure": "a calculated one from the Alexandria database"}, "values": {"unscreened_plasma_energy_of_free_electrons_eV": 4.34, "least_unscreened_plasma_energy_over_polarisations_eV": 3.7, "polarisation_of_plasmon_and_onset": "along b", "lowest_plasmon_eV": 11.32, "interband_onset_eV": null, "reflectance_percent": {"450 nm": 61, "550 nm": 59, "633 nm": 59, "650 nm": 57}, "permittivity_at_633_nm": {"ε1": 7.4, "ε2": 33}, "dip_in_reflectance": {"wavelength_nm": 690, "reflectance_percent": 55}, "interband_ε2": {"0.5 eV": 58, "0.75 eV": 38, "1 eV": 39, "1.25 eV": 38, "1.5 eV": 32, "2 eV": 33, "3 eV": 20, "5 eV": 8.2}, "colour_CIELAB": {"L*": 81, "a*": 1, "b*": -1, "C*": 2}, "sunlight_absorbed_by_an_opaque_piece_percent": 39, "daylight_through_a_10_nm_film_percent": 13, "width_of_hyperbolic_range_eV": 0.0, "absorption_of_a_small_sphere_in_water_um2_per_um3": {"400 to 700 nm": 10, "700 to 1350 nm": 4.3}, "mean_interband_ε2_from_800_to_2500_nm": 39}, "ground_state": {"method": "r²SCAN", "program": "dft", "energy_above_hull_meV_per_atom": 60, "magnetic_order": "antiferromagnetic"}, "notes_on_the_results": {"notes": ["The free electrons' plasma energy is 4.34 eV (3.7 along a, 5.1 along b and 4.1 along c). The plasmon is given for light polarised along b, where the crystal conducts best. That polarisation's ε₁ first rises through zero at 1.27 eV, but with an ε₂ of 21 that is too damped to count as a plasmon. The lowest zero that is sharp, or has little loss, is the plasmon at 11.32 eV.", "For light polarised along b, the ε₂ of the transitions between bands is already over 1 at 0.3 eV, the lowest energy that is looked at, so no onset is given. A clear window, in which it stays under 1 just above the plasmon, is looked for only where the plasmon lies under 5 eV.", "The absorption of a small sphere of it in water has no strong, clear peak between 0.5 and 5 eV, but rises to 62 μm² per μm³ by 5 eV. The sphere's plasmon needs ε₁ near −3.5 and a small ε₂.", "From 2.92 eV to 4.07 eV, ε₁ is negative for one polarisation and positive for another, and that is the widest of several such stretches. But to count as hyperbolic it has to be larger in size than ε₂ in both, and no such range is 0.05 eV wide. Within that stretch it comes nearest at 3.64 eV, where ε is −7.6 + 15i along a, 3.7 + 14i along b and −7.2 + 16i along c."]}, "run_times": {"this_property": ["r²SCAN single point with independent-particle optics (8 atoms, 1,944 k-points, 972-point k-mesh for the optics, 141 bands, k·p interpolation between the k-points, spin-polarised): 2.5 min on 16 vCPUs (AMD EPYC)."]}}